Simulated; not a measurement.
{"material": "amorphous As₂₆Se₄₆Te₂₈", "family": "selector and phase-change alloys", "design": {"base": "Se", "second": "Te", "second_percent": 28, "third": "As", "third_percent": 26, "fourth": null, "fourth_percent": 0}, "nominal_atomic_percent": {"As": 26.0, "Se": 46.0, "Te": 28.0}, "method": "A learned potential (a NEP) cooled 6 melts of about 100 atoms (starting temperature 1200 K) at 0.7 K/ps, under 0.3 GPa, and another, PET-MAD, annealed them. r²SCAN+rVV10 then relaxed each glass's atoms and volume at 0 K. The melts were cooled under a load, which was chosen to bring six trial glasses near their measured densities. So fast a quench leaves more disorder than a real glass has, and the composition may really crystallise or unmix. VASP then calculated the cells in r²SCAN+rVV10 at one k-point, without spin. A cell counts as relaxed if no force is over 0.15 eV/Å. A learned potential proposes how the ions follow a strain or a field, and directions in which it slides are pinned. That can leave one cell's modulus a fifth too high. The moduli are Voigt's averages, an upper bound. Neighbours are counted within 0.4 Å of the sum of their covalent radii but not across four-membered rings, and their means are over the atoms. The mean bond length averages each kind of bond's median. The formation energy is from the elements' crystals and molecules, whose runs had their own cutoff and k-meshes, with no correction. The electrons' responses are plain r²SCAN's. The spectrum is of independent electrons on a finer mesh, with the empty bands raised by HSE06's shift. Tauc's line is fitted where α is 100,000 to 400,000 per cm. The index is at 1550 nm, from that spectrum alone. The index leaves out the defects' absorption, below the Tauc gap or under 0.25 eV in r²SCAN. A nearly gapless cell's index can be a fifth from the others'.", "check_against_measurements": {"summary": "Against measurements on chalcogenide films and glasses, this method's mean error, and its root-mean-square error in a change, were: density 3% low and 4% (32 cases, and 1 with no value); Young's modulus 14% low and 20% (32 cases); index 7% high and 11% (18 cases); dielectric constant κ 4% high and 24% (8 cases, and 2 with no value); Tauc gap 22% low and 29% (27 cases). Over amorphous materials of all sorts, they were 1% high and 2% for 50 bond lengths, and 1% high and 13% for 53 coordination numbers. Between like materials the Tauc gap did no better than predicting no change. There were too few cases to judge dielectric constant κ. No formation energy or thermal conductivity was compared.", "properties": {"density": {"bar": "met", "least_change_taken_as_resolved": "10%"}, "Young's modulus": {"bar": "missed, with an error in a change of 20%, against a bar of 13% and 44% for predicting no change", "least_change_taken_as_resolved": "22%"}, "refractive index": {"bar": "missed, with an error in a change of 11%, against a bar of 3.5% and 22% for predicting no change", "least_change_taken_as_resolved": "13%"}, "mean bond length": {"bar": "missed, with an error in a change of 2.7% among films, against a bar of 2% and 22% for predicting no change", "least_change_taken_as_resolved": "4%"}, "mean coordination number": {"bar": "missed, with an error in a change of 13% (15% among films), against a bar of 10% and 69% for predicting no change", "least_change_taken_as_resolved": "17%"}}, "failed": {"Tauc gap, between like materials": "an error in a change of 29%, against a bar of 9% and 24% for predicting no change"}}, "remarks": ["Tauc's line is fitted to the cells' mean r²SCAN spectrum of independent electrons, raised by that much, where α is 100,000 to 400,000 cm⁻¹."], "density_g_per_cm3": {"mean": 4.862, "standard_error": 0.021, "cells": 6}, "youngs_modulus_gpa": {"mean": 16.114, "standard_error": 0.726, "cells": 6}, "refractive_index": {"mean": 3.374, "standard_error": 0.047, "cells": 4}, "tauc_gap_ev": {"mean": 1.068, "standard_error": 0.029, "cells": 4}, "mean_coordination": {"mean": 2.33, "standard_error": 0.014, "cells": 6}, "mean_bond_length_angstrom": {"mean": 2.529, "standard_error": 0.005, "cells": 6}, "formation_energy_ev_per_atom": {"mean": 0.028, "standard_error": 0.004, "cells": 6}, "reuss_lower_bound_on_youngs_modulus_gpa": 14.524, "neighbours": {"As": {"As": {"number": 0.09, "median_distance_angstrom": 2.502}, "Se": {"number": 2.474, "median_distance_angstrom": 2.429}, "Te": {"number": 0.474, "median_distance_angstrom": 2.666}}, "Se": {"As": {"number": 1.399, "median_distance_angstrom": 2.429}, "Se": {"number": 0.109, "median_distance_angstrom": 2.369}, "Te": {"number": 0.493, "median_distance_angstrom": 2.581}}, "Te": {"As": {"number": 0.44, "median_distance_angstrom": 2.666}, "Se": {"number": 0.81, "median_distance_angstrom": 2.581}, "Te": {"number": 0.964, "median_distance_angstrom": 2.823}}}, "spectrum": {"note": "Near and below the gap it includes the defect states that so fast a quench leaves.", "photon_energy_ev": [0.1, 0.6, 1.1, 1.6, 2.1, 2.6, 3.1, 3.6, 4.1], "epsilon_2": [0.0, 6.711, 1.272, 3.775, 8.107, 11.154, 11.869, 11.46, 10.555]}, "notes_on_the_results": {"remarks": ["Cell 1 gave no response to a field. Its ε∞ was very uneven or far too large, as a level in the gap can make it, and is left out.", "Cell 2 gave no response to a field. Its gap in r²SCAN is under 0.25 eV, which is too narrow for a finite field.", "Cell 3 gave no response to a field. The electrons didn't reach self-consistency.", "Cell 4 gave no response to a field. The electrons didn't reach self-consistency.", "HSE06's highest filled and lowest empty levels at Γ, which may be a defect's, lie 0.53, 0.28, 1.38, 1.16 eV apart in the cells. It puts the six levels on each side of the gap 0.41 eV further apart, on average, than r²SCAN does.", "The cells' own indices are 3.446, 3.236, 3.387, 3.424, and those cells' mean density is 4.842 g/cm³."]}, "run_times": ["melt and quench on a learned NEP in LAMMPS, and an anneal on PET-MAD-S 1.6, 6 runs (100 atoms): 668 to 1,091 s each on 4 vCPUs (AMD EPYC, Intel Xeon).", "r²SCAN+rVV10 relaxation in VASP, 6 runs (100 atoms): 685 to 2,432 s each on 16 vCPUs (AMD EPYC, Intel Xeon).", "r²SCAN response to a field in VASP (100 atoms): 2,535 s on 16 vCPUs (Intel Xeon).", "r²SCAN+rVV10 force constants in VASP (100 atoms): 778 s on 16 vCPUs (AMD EPYC).", "r²SCAN+rVV10 elastic constants in VASP, 6 runs (100 atoms): 889 to 1,461 s each on 16 vCPUs (AMD EPYC).", "HSE06 levels in VASP, 4 runs (100 atoms): 225 to 310 s each on 16 vCPUs (AMD EPYC).", "r²SCAN optical spectrum in VASP, 4 runs (100 atoms): 630 to 842 s each on 16 vCPUs (AMD EPYC).", "r²SCAN response to a field in VASP, with no result, 3 runs: 66 to 12,609 s each on 16 vCPUs (AMD EPYC, Intel Xeon)."]}